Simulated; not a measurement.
{"formula": "Ti2Ni2RhIrGa2", "space_group": "P-4m2", "property": "relaxed structure and formation energy", "method": {"name": "r²SCAN", "program": "dft", "known_error": "On alloys and other crystals with few anions or none in our tests, it missed measured formation enthalpies by 0.05 eV per atom and volumes by 1.5% on average. Its competing phases and elements may have used any of our builds. Put on one zero, their energies agreed within 0.13 meV per atom in nine of ten, but about one magnetic run in fifty ended in another state."}, "notes": ["A learned potential took the relaxation's first steps, and DFT finished it. No distortion of lower symmetry was looked for, except any that an order of spins or orbitals brings, so the crystal may be unstable against one.", "The values with spin–orbit coupling rest on a further run, with no atom moved and the spins started along c. All the others leave it out.", "The hull is built from a list of measured and predicted phases of these elements, in the same method. Most of those were relaxed by a learned potential and then loosely by DFT, which in a few left the potential's cell as it was.", "In our tests the cohesive energies of 22 transition metals missed by 0.4 eV per atom on average, and a compound carries its elements' errors in proportion.", "A label such as Ni1 counts that element's sites, in the structure's order.", "Our list of phases has no other structure of this formula, so none was compared.", "Its gap is called direct or indirect in the zone of the magnetic cell, which is twice as large as the crystal's primitive cell and folds its bands.", "r²SCAN can choose the wrong magnetic order, or give one to a crystal that really has none."], "caution": "Some of these results are doubtful; see the notes after them.", "values": {"formation_energy_eV_per_atom": -0.7, "energy_above_hull_meV_per_atom": 39, "cohesive_energy_eV_per_atom": 5.31, "band_gap_eV": 0.05, "gap_is_direct": false, "least_direct_gap_eV": 0.24, "density_g_per_cm3": 9.97, "volume_Å3_per_atom": 13.49, "magnetic_order": "antiferromagnetic", "kind_of_order_is_decided_in_this_method": true, "net_moment_μB_per_formula_unit": 0.0, "formation_energy_with_spin_orbit_eV_per_atom": -0.696, "band_gap_with_spin_orbit_eV": 0.0, "dimensions_of_bonding": 3, "is_polar": false, "nearest_neighbours_Å": {"Ni–Ga": 2.59, "Rh–Ga": 2.59, "Ti–Ir": 2.6, "Ti–Ni": 2.6}, "neighbours": {"Ti": "4 Ni at 2.60 Å, 2 Rh at 2.60 Å, 2 Ir at 2.60 Å and 6 Ga (1 at 2.98, 4 at 3.00 and 1 at 3.02 Å)", "Ni1": "4 Ga at 2.59 Å, 4 Ti at 2.60 Å, 2 Ir at 3.00 Å and 4 Rh at 3.00 Å", "Ni2": "4 Ti at 2.60 Å, 4 Ga at 2.61 Å, 2 Rh at 3.00 Å and 4 Ir at 3.00 Å", "Rh": "4 Ga at 2.59 Å, 4 Ti at 2.60 Å and 6 Ni at 3.00 Å", "Ir": "4 Ti at 2.60 Å, 4 Ga at 2.61 Å and 6 Ni at 3.00 Å", "Ga": "4 Ni (2 at 2.59 and 2 at 2.61 Å), 2 Rh at 2.59 Å, 2 Ir at 2.61 Å and 6 Ti (1 at 2.98, 4 at 3.00 and 1 at 3.02 Å)"}, "lowest_mixture_of_other_formulas": [{"formula": "Ni2TiGa", "space_group": "Fm-3m", "share_of_atoms": 0.5, "formation_energy_eV_per_atom": -0.555, "structure_is_from": "the Materials Project"}, {"formula": "TiRhIrGa", "space_group": "I-4m2", "share_of_atoms": 0.5, "formation_energy_eV_per_atom": -0.924, "structure_is_from": "OQMD"}], "energy_above_that_mixture_meV_per_atom": 39}, "structure": {"cell": {"a": 4.243, "c": 5.994}, "sites": [["Ti", "2g", 0, 0.5, 0.2499], ["Ni", "1a", 0, 0, 0], ["Ni", "1c", 0.5, 0.5, 0.5], ["Rh", "1b", 0.5, 0.5, 0], ["Ir", "1d", 0, 0, 0.5], ["Ga", "2g", 0, 0.5, 0.7535]], "relaxed_in": "r²SCAN", "before_relaxation": {"source": "a calculated one from the Open Quantum Materials Database", "space_group": "P-4m2", "cell": {"a": 4.262, "c": 6.029}, "sites": [["Ti", "2g", 0, 0.5, 0.249], ["Ni", "1a", 0, 0, 0], ["Ni", "1c", 0.5, 0.5, 0.5], ["Rh", "1b", 0.5, 0.5, 0], ["Ir", "1d", 0, 0, 0.5], ["Ga", "2g", 0, 0.5, 0.7517]]}}, "notes_on_the_results": {"notes": ["The formation energy is relative to ω-Ti (lower in r²SCAN than its usual form), ferromagnetic fcc Ni, fcc Rh, fcc Ir and α-Ga.", "Only some starts reach its moments, and DFT often gives such a metal moments that the real one lacks, so this one's may not be real.", "With spin–orbit coupling any gap is at most 0.03 eV.", "Calculated moments can open a gap as narrow as this crystal's in one that is really a metal, as r²SCAN's do in TaSe₂, though a real gap may also be wider."]}, "run_times": {"relaxation_and_ground_state": ["The learned potential PET-OMat, first guess at the structure, which DFT may not use (8 atoms): 9 s on 4 vCPUs (AMD EPYC).", "r²SCAN single point, 16 runs: from 8 s (8 atoms, 288 k-points, light settings) to 73 s (8 atoms, 768 k-points, spin-polarised) on 4 vCPUs (AMD EPYC), summing to 5.7 min.", "r²SCAN single point, 10 runs (16 atoms, spin-polarised): from 14 s (144 k-points, light settings) to 43 s (384 k-points) on 16 vCPUs (AMD EPYC), summing to 4.0 min.", "r²SCAN relaxation, 8 runs: from 17 s (8 atoms, 360 k-points, spin-polarised, 7 steps) to 60 s (16 atoms, 225 k-points, spin-polarised, 6 steps) on 16 vCPUs (AMD EPYC), summing to 4.5 min.", "r²SCAN single point with band energies, 4 runs (16 atoms, spin-polarised): from 34 s (120 k-points, bands at 13 k-points) to 2.4 min (384 k-points, bands at 300 k-points) on 16 vCPUs (AMD EPYC), summing to 4.7 min.", "r²SCAN+SOC single point with band energies (16 atoms, 120 k-points, bands at 13 k-points): 58 s on 16 vCPUs (AMD EPYC).", "Together these used 4.2 vCPU-hours."]}}